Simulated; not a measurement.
{"formula": "La2MoO6", "space_group": "P2_1/c", "property": "orbital make-up of the electronic states", "method": {"name": "r²SCAN, with Löwdin's projections of the states", "program": "our DFT code", "known_error": "In our tests on 61 crystals, our DFT code and VASP agreed within 0.05 eV on a centre and 1 point on a share nine times in ten, but another choice of orbitals often changes a share by 10 to 60% of itself, and typically moves a centre by 0.1 eV, or by 0.3 for an early metal's d and 0.7 for a metal's p."}, "notes": ["Our DFT code projects the states on free atoms' orbitals, made orthogonal by Löwdin's method, and our own script averages over energy, so counts and shares are approximate.", "A shell's centre is the mean energy of the middle 80% of its filled states, over all its element's atoms, and its marks are the means around their 10% and 90% points. Its count includes its share of the bonds, so a formally empty shell has one too.", "What a shell has below the lowest energy that is counted, as in the 2s bands of N, O and F, is left out, so its count can be short.", "Energies are from the valence-band top, and states are counted down to −12 eV. A shell may have gaps between its marks, so its centre is a mean and needn't be a level. Weight in a distant band can pull a mark far out, and the centre too.", "The shares of the highest filled and the lowest empty state are means over any states that are degenerate with them. Those within 0.3 eV can differ, since a flatter band nearby can outweigh that state.", "The rest of the states lies in shells that aren't named, such as most elements' outer s, or in no orbital, as between the atoms. Most metals' empty p shells aren't projected on, so their neighbours' counts and shares take in part of that weight.", "The d shell of La is wide enough to take in part of the neighbours' states, so its weight in the filled states can be too high.", "The f shell of La is empty in the free atom, so its count is mixed in from other states, and its weight in the filled states depends much on the projection.", "r²SCAN puts the empty f levels of La too low, so their share of the lowest empty states can be too high.", "The remaining notes are on the crystal's structure and ground state.", "The gap in r²SCAN is typically 20 to 30% too narrow, by our tests."], "caution": "The crystal's structure or ground state is in some doubt; see the notes after the results.", "values": {"filled_shells": {"La 5d": {"electrons_per_atom": 1.1, "centre_eV": -2.52, "lower_mark_eV": -4.3, "upper_mark_eV": -0.9}, "La 4f": {"electrons_per_atom": 0.2, "centre_eV": -1.49, "lower_mark_eV": -3.5, "upper_mark_eV": -0.5}, "Mo 4d": {"electrons_per_atom": 3.3, "centre_eV": -4.03, "lower_mark_eV": -4.4, "upper_mark_eV": -3.3}, "O 2p": {"electrons_per_atom": 4.7, "centre_eV": -1.86, "lower_mark_eV": -4.1, "upper_mark_eV": -0.4}}, "shares_within_0.3_eV_of_the_valence_band_top_percent": {"O 2p": 94, "La 5d": 2, "La 4f": 1, "the rest": 2}, "shares_within_0.3_eV_of_the_conduction_band_bottom_percent": {"Mo 4d": 57, "O 2p": 28, "La 5d": 7, "La 4f": 4, "the rest": 4}, "shares_of_the_highest_filled_state_percent": {"O 2p": 96, "La 5d": 1, "La 4f": 1, "the rest": 2}, "shares_of_the_lowest_empty_state_percent": {"Mo 4d": 56, "O 2p": 26, "La 4f": 6, "La 5d": 6, "the rest": 6}}, "structure": {"cell": {"a": 5.565, "b": 6.258, "c": 9.153, "beta": 122.11}, "sites": [["La", "4e", 0.2842, 0.0862, 0.7507], ["Mo", "2a", 0, 0, 0], ["O", "4e", 0.094, 0.059, 0.2286], ["O", "4e", 0.2082, 0.7357, 0.0747], ["O", "4e", 0.3372, 0.1481, 0.0482]], "relaxed_in": "r²SCAN", "starting_structure": "a calculated one from the Materials Project"}, "ground_state": {"method": "r²SCAN", "program": "our DFT code", "energy_above_hull_meV_per_atom": 92, "magnetic_order": "none"}, "notes_on_the_results": {"notes": ["The remaining notes are on the crystal's structure and ground state.", "The crystal lies 92 meV per atom above another structure of this formula, one from the Materials Project in space group I4_1/acd."]}, "run_times": {"this_property": ["Our DFT code, r²SCAN single point with density of states (18 atoms, 80 k-points, 630-point k-mesh for the density of states): 36 s on 16 vCPUs (AMD EPYC)."]}}